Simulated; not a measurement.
{"formula": "HfZrCo", "space_group": "Fmmm", "property": "relaxed structure and formation energy", "method": {"name": "r²SCAN", "program": "dft", "known_error": "On magnetic metals in our tests, it missed measured formation enthalpies by 0.08 eV per atom and volumes by 2% on average. Its competing phases and elements may have used any of our builds. Put on one zero, their energies agreed within 0.13 meV per atom in nine of ten, but about one magnetic run in fifty ended in another state."}, "notes": ["A learned potential took the relaxation's first steps, and DFT finished it. No distortion of lower symmetry was looked for, except any that an order of spins or orbitals brings, so the crystal may be unstable against one.", "The values with spin–orbit coupling rest on a further run, with no atom moved and the spins started along c. All the others leave it out.", "The hull is built from a list of measured and predicted phases of these elements, in the same method. Most of those were relaxed by a learned potential and then loosely by DFT, which in a few left the potential's cell as it was.", "In our tests the cohesive energies of 22 transition metals missed by 0.4 eV per atom on average, and a compound carries its elements' errors in proportion.", "The states at the Fermi level are averaged over about 0.1 eV.", "The formation energy is relative to hcp Hf, ω-Zr (lower in r²SCAN than its usual form) and ferromagnetic fcc Co (lower in r²SCAN than its usual form).", "Our list of phases has no other structure of this formula, so none was compared.", "r²SCAN puts the magnetic metals Cr, Fe and Co too low in energy beside many of their compounds, so one that has been made can seem unstable, most of all where that element is among its competing phases. In our tests, the formation energies of CoSb, Co₂P, Zr₂Co, HfCo₂, FeGe, FeSi and Cr₃Si lay about 0.1 to 0.2 eV per atom above measured ones, but those of Pt's alloys with Cr or Fe (CrPt₃, FePt, FePt₃ and Fe₃Pt) lay about as far below.", "r²SCAN can give a metal moments that are too large, or that the real one lacks, and can choose the wrong order."], "values": {"formation_energy_eV_per_atom": -0.188, "energy_above_hull_meV_per_atom": 87, "cohesive_energy_eV_per_atom": 5.78, "band_gap_eV": 0.0, "states_at_fermi_level_per_eV_per_atom": 0.74, "unenhanced_sommerfeld_coefficient_mJ_per_K2_per_mol_of_atoms": 1.74, "density_g_per_cm3": 9.96, "volume_Å3_per_atom": 18.27, "magnetic_order": "antiferromagnetic", "kind_of_order_is_decided_in_this_method": true, "net_moment_μB_per_formula_unit": 0.0, "formation_energy_with_spin_orbit_eV_per_atom": -0.193, "band_gap_with_spin_orbit_eV": 0.0, "states_at_fermi_level_with_spin_orbit_per_eV_per_atom": 0.74, "dimensions_of_bonding": 3, "is_polar": false, "nearest_neighbours_Å": {"Hf–Co": 2.69, "Zr–Co": 2.71}, "neighbours": {"Hf": "4 Co at 2.69 Å, 3 Hf (2 at 3.08 and 1 at 3.15 Å) and 8 Zr (2 at 3.27, 2 at 3.28 and 4 at 3.55 Å)", "Zr": "4 Co at 2.71 Å, 3 Zr (2 at 3.08 and 1 at 3.09 Å) and 8 Hf (2 at 3.27, 2 at 3.28 and 4 at 3.55 Å)", "Co": "4 Hf at 2.69 Å, 4 Zr at 2.71 Å and 2 Co at 2.78 Å"}, "lowest_mixture_of_other_formulas": [{"formula": "HfCo", "space_group": "Pm-3m", "share_of_atoms": 0.667, "formation_energy_eV_per_atom": -0.412, "structure_is_from": "the Materials Project"}, {"formula": "Zr", "share_of_atoms": 0.333}], "energy_above_that_mixture_meV_per_atom": 87}, "structure": {"cell": {"a": 5.561, "b": 8.815, "c": 8.943}, "sites": [["Hf", "8i", 0, 0, 0.1758], ["Zr", "8h", 0, 0.3249, 0], ["Co", "8f", 0.25, 0.25, 0.25]], "relaxed_in": "r²SCAN", "before_relaxation": {"source": "a calculated one from the Open Quantum Materials Database", "space_group": "Fmmm", "cell": {"a": 5.481, "b": 8.801, "c": 9.004}, "sites": [["Hf", "8i", 0, 0, 0.1728], ["Zr", "8h", 0, 0.3287, 0], ["Co", "8f", 0.25, 0.25, 0.25]]}}, "notes_on_the_results": {"notes": ["The relaxed crystal is itself among the listed phases, one from OQMD."]}, "run_times": {"relaxation_and_ground_state": ["The learned potential PET-OMat, first guess at the structure, which DFT may not use (6 atoms): 8 s on 4 vCPUs (AMD EPYC).", "r²SCAN single point, 5 runs (6 atoms): from 13 s (8×8×8 k-mesh, light settings) to 55 s (768 k-points, spin-polarised) on 4 vCPUs (AMD EPYC), summing to 2.5 min.", "r²SCAN single point, 8 runs (12 atoms, spin-polarised): from 15 s to 45 s (both of those: 256 k-points, light settings) on 16 vCPUs (AMD EPYC), summing to 4.0 min.", "r²SCAN relaxation, 2 runs (spin-polarised, 5 steps): 16 s (6 atoms, 7×7×7 k-mesh) and 28 s (12 atoms, 180 k-points) on 16 vCPUs (AMD EPYC).", "r²SCAN single point (12 atoms, 256 k-points, spin-polarised, light settings): 59 s on 16 vCPUs (AMD EPYC).", "r²SCAN single point with band energies (12 atoms, 384 k-points, bands at 193 k-points, spin-polarised): 57 s on 16 vCPUs (AMD EPYC).", "r²SCAN single point with density of states (12 atoms, 108 k-points, 864-point k-mesh for the density of states, spin-polarised): 22 s on 16 vCPUs (AMD EPYC).", "r²SCAN+SOC single point with density of states (12 atoms, 108 k-points, 864-point k-mesh for the density of states): 1.7 min on 16 vCPUs (AMD EPYC).", "Together these used 2.5 vCPU-hours."]}}